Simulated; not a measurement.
{"formula": "Sr2PtScO6", "space_group": "Fm-3m", "property": "band gap", "method": {"name": "HSE06, without phonons or spin–orbit coupling", "program": "dft", "known_error": "In our tests HSE06 and r²SCAN disagreed on which magnets are half-metals, as on Co₂MnSi and Co₂FeSi, and we have no test of one spin's gap against measurement."}, "notes": ["HSE06 exaggerates a metal's splitting of the spins, and can make a half-metal of one that really has no such gap, or no moments.", "The calculation keeps the crystal's symmetry, so it could miss a gap that needs orbitals or charges to order, or atoms to pair.", "Spin–orbit coupling, which is left out, can open a gap in a partly filled 4d or 5d shell.", "The remaining notes are on the crystal's structure and ground state.", "Without a U, r²SCAN can turn an insulating oxide or halide with moments into a metal.", "The magnetic orders were compared without spin–orbit coupling, which is strong on Pt, and can change which is lowest.", "r²SCAN can give a metal moments that are too large, or that the real one lacks, and can choose the wrong order."], "caution": "Some of these results are doubtful; see the notes after them.", "values": {"band_gap_eV": 0.0, "gap_of_one_spin_eV": 4.1, "sizes_of_the_largest_moments_within_atomic_spheres_μB": {"Pt": 0.34}}, "structure": {"cell": {"a": 8.002}, "sites": [["Sr", "8c", 0.25, 0.25, 0.25], ["Pt", "4a", 0, 0, 0], ["Sc", "4b", 0.5, 0.5, 0.5], ["O", "24e", 0.2445, 0, 0]], "relaxed_in": "r²SCAN", "starting_structure": "a calculated one from the Alexandria database"}, "ground_state": {"method": "r²SCAN", "program": "dft", "energy_above_hull_meV_per_atom": 9, "band_gap_eV": 0.0, "band_gap_with_spin_orbit_eV": 0.0, "magnetic_order": "ferromagnetic", "kind_of_order_is_decided_in_this_method": false}, "notes_on_the_results": {"notes": ["It is a half-metal in HSE06: the majority spin has a gap of 4.10 eV, with the Fermi level about 0.4 eV above the gap's lower edge.", "HSE06's state is the lower of two that were found with the d or f orbitals filled differently, by 7 meV per atom.", "In r²SCAN it isn't a half-metal.", "The remaining notes are on the crystal's structure and ground state.", "The crystal lies 9 meV per atom above another structure of this formula, one built by analogy with a form of Sr₂ScIrO₆, in space group C2/m.", "The magnetic order is undecided, since the lowest states are too close to rank with confidence.", "Spin–orbit coupling takes the ground state's largest spin moment from 0.33 to 0.06 μB."]}, "run_times": {"this_property": ["HSE06 single point with band energies, 2 runs (10 atoms, 5×5×5 k-mesh, bands at 7 k-points, spin-polarised): 37 to 39 s each on 16 vCPUs (AMD EPYC).", "PBEsol+U single point, 6 runs (10 atoms, 3×3×3 k-mesh, spin-polarised): 4 to 6 s each on 4 vCPUs (AMD EPYC), summing to 34 s.", "PBEsol+U search for the lowest filling of the orbitals (10 atoms, 3×3×3 k-mesh, spin-polarised, light settings): 5 s on 4 vCPUs (AMD EPYC).", "Together these used 23 vCPU-minutes."]}}